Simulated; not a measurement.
{"series": "The A step (close-packed, with a square microfacet) on Cu(111)", "what_changes": "the terraces' width", "about": "These values are gathered from the members' own records, and the series may have further members that aren't given here. A pair of members is compared in the methods that have both. The methods disagree on it if two put it in opposite orders, each by more than any stated margin, and it's otherwise too close to tell if one is within that margin. Signs are counted likewise. A percentage is null where the mean size is within the margin. Agreement between methods doesn't show that they're right.", "quantities": [{"quantity": "the step's energy, in meV/Å", "methods_and_checks": ["Single points in VASP on PBEsol's structures, each stretched to the method's own bulk lattice, at 0 K and with no reconstruction. The slabs are about 18 Å thick, with 0.3 eV of smearing. The method missed our check against 13 measured step energies: r²SCAN+rVV10 was within 20% on Cu, Ag, Pt and Pb, but far off on TiN(111) and Nb(110). Its dipoles were 28% and 76% under two measured ones."], "members": [{"member": "5.8 Å, on (112)", "r²SCAN+rVV10": 129.0, "PBEsol": 124.0, "RPBE": 91.2, "LDA": 133.8}, {"member": "8.0 Å, on (335)", "r²SCAN+rVV10": 131.8, "PBEsol": 126.1, "RPBE": 91.6, "LDA": 136.2}, {"member": "10.2 Å, on (223)", "r²SCAN+rVV10": 127.2, "PBEsol": 122.1, "RPBE": 90.9, "LDA": 135.3}, {"member": "12.4 Å, on (557)", "r²SCAN+rVV10": 131.6, "PBEsol": 125.2, "RPBE": 91.4, "LDA": 134.8}], "agreement": {"margin": 3.0, "all methods": {"on_each_member's_sign": {"agree": 4, "disagree": 0}, "on_each_pair's_order": {"agree": 0, "disagree": 0, "too_close_to_tell": 6}}, "PBEsol against r²SCAN+rVV10": {"on_each_member's_sign": {"agree": 4, "disagree": 0}, "on_each_pair's_order": {"agree": 2, "disagree": 0, "too_close_to_tell": 4}, "mean_difference": -5.55, "mean_absolute_difference_as_percent_of_the_mean_size": 4.3, "mean_absolute_difference_in_changes_between_members_as_percent_of_their_mean_size": null}, "RPBE against r²SCAN+rVV10": {"on_each_member's_sign": {"agree": 4, "disagree": 0}, "on_each_pair's_order": {"agree": 0, "disagree": 0, "too_close_to_tell": 6}, "mean_difference": -38.6, "mean_absolute_difference_as_percent_of_the_mean_size": 29.7, "mean_absolute_difference_in_changes_between_members_as_percent_of_their_mean_size": null}, "LDA against r²SCAN+rVV10": {"on_each_member's_sign": {"agree": 4, "disagree": 0}, "on_each_pair's_order": {"agree": 0, "disagree": 0, "too_close_to_tell": 6}, "mean_difference": 5.13, "mean_absolute_difference_as_percent_of_the_mean_size": 3.9, "mean_absolute_difference_in_changes_between_members_as_percent_of_their_mean_size": null}}}, {"quantity": "the step's dipole, in debye for each period", "methods_and_checks": ["Single points in VASP on PBEsol's structures, each stretched to the method's own bulk lattice, at 0 K and with no reconstruction. The slabs are about 18 Å thick, with 0.3 eV of smearing. The method missed our check against 13 measured step energies: r²SCAN+rVV10 was within 20% on Cu, Ag, Pt and Pb, but far off on TiN(111) and Nb(110). Its dipoles were 28% and 76% under two measured ones."], "members": [{"member": "5.8 Å, on (112)", "r²SCAN+rVV10": 0.125, "PBEsol": 0.118, "RPBE": 0.105, "LDA": 0.114}, {"member": "8.0 Å, on (335)", "r²SCAN+rVV10": 0.136, "PBEsol": 0.126, "RPBE": 0.118, "LDA": 0.121}, {"member": "10.2 Å, on (223)", "r²SCAN+rVV10": 0.135, "PBEsol": 0.126, "RPBE": 0.118, "LDA": 0.122}, {"member": "12.4 Å, on (557)", "r²SCAN+rVV10": 0.136, "PBEsol": 0.126, "RPBE": 0.117, "LDA": 0.122}], "agreement": {"margin": 0.02, "all methods": {"on_each_member's_sign": {"agree": 4, "disagree": 0}, "on_each_pair's_order": {"agree": 0, "disagree": 0, "too_close_to_tell": 6}}, "PBEsol against r²SCAN+rVV10": {"on_each_member's_sign": {"agree": 4, "disagree": 0}, "on_each_pair's_order": {"agree": 0, "disagree": 0, "too_close_to_tell": 6}, "mean_difference": -0.009, "mean_absolute_difference_as_percent_of_the_mean_size": 6.8, "mean_absolute_difference_in_changes_between_members_as_percent_of_their_mean_size": null}, "RPBE against r²SCAN+rVV10": {"on_each_member's_sign": {"agree": 4, "disagree": 0}, "on_each_pair's_order": {"agree": 0, "disagree": 0, "too_close_to_tell": 6}, "mean_difference": -0.0185, "mean_absolute_difference_as_percent_of_the_mean_size": 13.9, "mean_absolute_difference_in_changes_between_members_as_percent_of_their_mean_size": null}, "LDA against r²SCAN+rVV10": {"on_each_member's_sign": {"agree": 4, "disagree": 0}, "on_each_pair's_order": {"agree": 0, "disagree": 0, "too_close_to_tell": 6}, "mean_difference": -0.0133, "mean_absolute_difference_as_percent_of_the_mean_size": 10.0, "mean_absolute_difference_in_changes_between_members_as_percent_of_their_mean_size": null}}}]}